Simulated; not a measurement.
{"formula": "SrIrPt", "space_group": "Imma", "property": "electric field gradients and quadrupole couplings", "method": {"name": "r²SCAN", "program": "dft", "known_error": "These runs use the DFT code's usual PAW data, as the ground state did."}, "notes": ["The gradients are for atoms at rest. Vzz is the tensor's principal value of largest size. A coupling is the size of eQVzz/h, for the isotope's tabulated quadrupole moment Q (Stone, IAEA, INDC(NDS)-0833, 2021).", "Spin–orbit coupling is left out, which can move the gradients at and beside Ir and Pt. In our tests it moved some heavy elements' by next to nothing, and Bi's in Bi₂Se₃ by over half.", "We haven't compared a gradient at Pt with measurement, so the known error doesn't cover it.", "The gradients are those of the magnetic state, whose order, uneven filling of the orbitals or slight distortion can give a site a gradient or an asymmetry that the structure's symmetry forbids. Where it makes a site's atoms differ, the largest is given. An NQR line leaves out the hyperfine field of that order, which would split it."], "caution": "Some of these results are doubtful; see the notes after them.", "values": {"sites": {"Sr": {"Vzz_1e21_V_per_m2": -1.28, "asymmetry": 0.19, "isotope": "87Sr", "quadrupole_coupling_size_MHz": 9.42, "highest_NQR_line_MHz": 1.57}, "Ir": {"Vzz_1e21_V_per_m2": -16.9, "asymmetry": 0.03, "Vzz_axis": "at 44° to its shortest bond (to Ir)", "isotope": "191Ir", "quadrupole_coupling_size_MHz": 334, "highest_NQR_line_MHz": 167}, "Pt": {"Vzz_1e21_V_per_m2": -26.6, "asymmetry": 0.13}}}, "structure": {"cell": {"a": 5.369, "b": 5.525, "c": 7.844}, "sites": [["Sr", "4e", 0, 0.25, 0.6229], ["Ir", "4c", 0.25, 0.25, 0.25], ["Pt", "4a", 0, 0, 0]], "relaxed_in": "r²SCAN", "starting_structure": "a calculated one from the Alexandria database"}, "ground_state": {"method": "r²SCAN", "program": "dft", "energy_above_hull_meV_per_atom": 23, "magnetic_order": "ferromagnetic", "kind_of_order_is_decided_in_this_method": false}, "notes_on_the_results": {"notes": ["Among the atoms of Ir, Vzz lies along 2 different directions.", "By Löwdin's projections in the DFT code, Ir's d orbitals hold 8.04 electrons, and dxy + dx²−y² − (dxz + dyz)/2 − dz² is +0.32, with z along the axis of Vzz. These counts move charge from anions to cations, so they compare only between sites with like neighbours, and to about 0.03 electron. A positive imbalance makes Vzz more positive, but uneven p orbitals, which aren't counted, often outweigh it.", "The gradient at Pt is what is left of large parts that cancel.", "The gradient at Ir is less sure than the known error says.", "At Sr and Pt, a coarser mesh of k-points may change the gradient by up to a quarter, or by 0.04 × 10²¹ V/m² where it is small.", "The remaining notes are on the crystal's structure and ground state.", "The magnetic order is undecided, since the lowest states are too close to rank with confidence. DFT often gives a metal weak moments that the real one lacks, so this one's may not be real.", "The moments vanish in a run with spin–orbit coupling, so the magnetic order that is given may exist only without it."]}, "run_times": {"this_property": ["r²SCAN single point with electric field gradients (6 atoms, 15×15×15 k-mesh, spin-polarised): 45 s on 16 vCPUs (Intel Xeon).", "r²SCAN single point with electric field gradients on a coarser k-mesh as a check (6 atoms, 1,536 k-points, spin-polarised): 68 s on 4 vCPUs (Intel Xeon).", "r²SCAN single point (6 atoms, 9×9×9 k-mesh, spin-polarised): 84 s on 4 vCPUs (AMD EPYC).", "Together these used 22 vCPU-minutes."]}}